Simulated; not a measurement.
{"fragment": "Al(CH3CH(CH2)CH3)2(EtCp)", "formula": "AlC15H27", "abbreviations": {"CH3CH(CH2)CH3": "isobutyl, C4H9", "EtCp": "ethylcyclopentadienyl, C7H9"}, "face": "RuAl(100)", "about": "Part of a network of reactions for the thermal atomic layer deposition of RuAl on itself. The slab was cut from the crystal at rev-vdW-DF2's lattice (a = 2.993 Å), and is 8.8 Å thick, with its lowest 57% of atoms held and Al outermost. In rev-vdW-DF2 it had the lowest surface energy of 8 endings of 5 low-index faces that aren't polar, each in its smallest cell, at chemical potentials midway between those of the film's equilibria with its two neighbouring solids. In rev-vdW-DF2's tests of this slab with Cl, CO and an adatom, a finer k-mesh than the energies' moved an energy of adsorption by up to 0.02 eV (0.9%), a wider cell (where the site was the same) by 0.02 eV (0.9%), and more held layers by 0.02 eV (1.2%), where the percentages are of those energies' mean size.", "method": "Plane-wave PAW DFT. rev-vdW-DF2 made the structures and vibrations, from starts that learned potentials proposed, and r²SCAN+rVV10, optB88-vdW and RPBE are single points on those structures. optB88-vdW is close kin to rev-vdW-DF2, so their agreement shows little, and RPBE has no dispersion, so it binds large fragments too weakly. A star marks what is adsorbed. Each fragment is alone in its cell on a clean face, where a film that grows is crowded and rough. Energies are electronic, with no zero-point energy unless they say so. The slab is Al72Ru54, with its lowest 72 atoms held, in a cell of 1.61 nm² by 27.5 Å, with a dipole correction. Its k-mesh is 2×2 shifted for structures and 3×3 for energies, which are extrapolated from a Gaussian smearing of 0.2 eV. Each energy had a search for lower electronic states. rev-vdW-DF2's also tested for a magnet, and the other methods have spin only where it found one. Free molecules and solids were relaxed in rev-vdW-DF2 too, in cells and meshes of their own, and each method has one cutoff for them and the slab. Atoms count as bonded within 1.22 times the sum of their covalent radii plus 0.1 Å, and hollows of different stacking aren't told apart. Wavenumbers are with the slab held still, so by the reduced mass the stretch of a bond to one of its atoms is too low, by up to about half where that atom is much the lighter.", "search": "The learned potential PET-MAD relaxed 112 starts, which were made by docking it at random sites. It then tried 96 changes to the lowest. Another learned potential relaxed 144 more starts. DFT relaxed 4 of the proposed structures.", "known_errors": ["Against 9 binding energies of H, O and small molecules on Ru, Rh and Ir, derived from measurements, the mean absolute error was 0.33 eV (29% of the mean size) in rev-vdW-DF2, 0.49 (43%) in r²SCAN+rVV10, 0.33 (29%) in optB88-vdW and 0.29 (25%) in RPBE. In rev-vdW-DF2, all of them were too strong. RPBE's error is mostly that of NH₃ and two alkanes, which it binds too weakly or not at all. In rev-vdW-DF2, 7 differences between them of over 0.2 eV (0.61 on average) were 25% off, and 100% had the right sign. So rev-vdW-DF2 missed our pass mark (0.2 eV and 25%, with differences under 50% off and 85% right in sign). Trends between faces are barely tested. No measured case had a halogen, a precursor or a large ligand, or was on Mo or a compound.", "In all 26 whole reactions that were checked against tabulated enthalpies (of metal halides, carbonyls and RuO₄), all four methods put the way from the gaseous precursor to the film too far uphill, by a mean 1.6 to 1.9 eV a molecule (47% to 57% of the mean size). Their spread doesn't show this error, and how it's shared among the steps is unknown.", "A random 75 early fragments were searched again, about three times as hard and from another seed. In rev-vdW-DF2 that found a state over 0.1 eV lower (3% of a mean formation energy) in 6 of them, by at most 0.8 eV. The larger ones among them had had about 50 to 65 starts on PET-MAD, where later ones have 112."], "adsorption_energy_eV": {"reaction": "Al(CH3CH(CH2)CH3)2(EtCp)(g) → Al(CH3CH(CH2)CH3)2(EtCp)*", "rev-vdW-DF2": -1.98, "r²SCAN+rVV10": -1.87, "optB88-vdW": -2.12, "RPBE": 0.08, "range": "2.20 eV, 145% of their mean size (0.25 eV without RPBE)", "signs": "differ, but only by RPBE's"}, "formation_energy_eV": {"reaction": "Al(solid) + 15 CH4(g) → Al(CH3CH(CH2)CH3)2(EtCp)* + 16.5 H2(g)", "rev-vdW-DF2": 10.06, "r²SCAN+rVV10": 11.68, "optB88-vdW": 9.7, "RPBE": 14.57, "range": "4.87 eV, 42% of their mean size (1.98 eV without RPBE)", "signs": "agree"}, "desorption": {"about": "Whole, by detailed balance with an ideal gas, assuming that every collision sticks with no barrier, on 15 sites a nm². It may react sooner. The adsorbate's atoms vibrate harmonically on a rigid slab, with imaginary modes and those under 50 cm⁻¹ raised to that, which understates the entropy of what is loosely bound.", "°C": [200, 300, 400], "rev-vdW-DF2_zero_point_change_on_adsorbing_eV": -0.09, "free_energy_of_adsorption_at_10_Pa_eV": {"rev-vdW-DF2": [-0.47, -0.14, 0.18], "r²SCAN+rVV10": [-0.36, -0.03, 0.3], "optB88-vdW": [-0.6, -0.27, 0.05]}, "log10_rate_constant_per_s": {"rev-vdW-DF2": [-1.3, 2.5, 5.0], "r²SCAN+rVV10": [-0.1, 3.4, 5.9], "optB88-vdW": [-2.7, 1.3, 4.0], "range": [2.6, 2.1, 1.9]}, "unbound_at_this_structure_or_too_weakly_bound_for_a_rate_in": ["RPBE"]}, "in_rev-vdW-DF2": {"bonded": "Al to 3 Al and 1 Ru; C to 1 Al (×4)", "bonds_to_the_slab_Å": {"Al1–Al(s)": [2.52, 2.72, 2.96], "Al1–Ru(s)": [2.71], "C2–Al(s)": [2.51], "C38–Al(s)": [2.08], "C40–Al(s)": [2.13], "C42–Al(s)": [2.14]}, "own_bonds_Å": {"Al1–C2": 2.08, "C2–C5": 1.55, "C5–C7": 1.53, "C5–C11": 1.53, "Al1–C15": 2.02, "C15–C18": 1.54, "C18–C20": 1.53, "C18–C24": 1.53, "C28–C32": 1.54, "C32–C35": 1.5, "C35–C36": 1.38, "C36–C38": 1.49, "Al1–C40": 2.43, "C38–C40": 1.58, "C35–C42": 1.47, "C40–C42": 1.57}, "bader_charge_e": -1.76, "bader_charges_e": {"Al1": 2.02, "C2": -0.75, "C5": 0.09, "C7": 0.03, "C11": 0.01, "C15": -0.66, "C18": 0.08, "C20": 0.02, "C24": 0.02, "C28": 0.03, "C32": 0.05, "C35": -0.07, "C36": -0.24, "C38": -0.55, "C40": -0.77, "C42": -0.51}, "work_function_eV": {"clean": 3.39, "with_it": 3.35}, "d_band_centre_of_the_bonded_atoms_when_clean_eV": -1.23, "largest_move_of_a_slab_atom_Å": 0.36, "wavenumbers_cm-1": "42 48 54 55 61 62 72 78 88 98 105 122 146 155 161 174 194 219 225 240 244 258 266 269 297 335 350 358 365 379 384 407 412 460 524 537 554 575 606 618 638 683 745 767 787 802 808 832 866 887 897 906 927 927 938 941 951 959 971 991 1014 1026 1040 1048 1061 1074 1101 1145 1146 1154 1156 1170 1187 1190 1202 1208 1227 1283 1290 1299 1303 1310 1317 1335 1340 1352 1357 1359 1363 1385 1417 1419 1426 1430 1432 1441 1444 1445 1445 1450 1452 1504 2782 2815 2845 2853 2881 2882 2890 2892 2900 2903 2918 2925 2938 2939 2944 2951 2954 2962 2978 2985 2986 2990 2991 2996 3009 3013 3049", "poses_and_their_eV_above_it_on_the_structures_mesh": [["Al to 3 Al and 1 Ru; C to 1 Al (×4)", 0.0], ["Al to 4 Al and 1 Ru; C to 1 Al (×5)", 0.01], ["Al to 3 Al and 1 Ru; C to 1 Al (×3)", 0.08], ["Al to 3 Al and 1 Ru; C to 1 Al (×3)", 0.15]], "structure_Å": "Al1 0.00 0.00 1.78; C2 0.60 1.80 2.62; H3 1.01 2.71 2.12; H4 1.53 1.35 3.01; C5 -0.25 2.33 3.80; H6 -0.98 1.56 4.11; C7 0.63 2.64 5.01; H8 1.38 3.41 4.76; H9 0.03 3.01 5.86; H10 1.17 1.74 5.35; C11 -1.04 3.58 3.40; H12 -1.71 3.91 4.21; H13 -1.68 3.38 2.51; H14 -0.36 4.40 3.15; C15 0.33 -1.44 3.15; H16 -0.45 -2.20 3.00; H17 0.07 -0.96 4.12; C18 1.69 -2.14 3.30; H19 1.95 -2.62 2.33; C20 1.63 -3.27 4.34; H21 1.38 -2.86 5.34; H22 0.85 -4.00 4.08; H23 2.59 -3.80 4.42; C24 2.81 -1.17 3.64; H25 2.59 -0.61 4.56; H26 3.77 -1.69 3.78; H27 2.97 -0.42 2.83; C28 -5.34 -2.22 4.59; H29 -4.37 -2.72 4.67; H30 -6.11 -2.90 4.99; H31 -5.32 -1.32 5.22; C32 -5.65 -1.86 3.13; H33 -5.71 -2.78 2.53; H34 -6.65 -1.38 3.06; C35 -4.62 -0.93 2.55; C36 -4.75 0.43 2.42; H37 -5.64 0.98 2.74; C38 -3.47 1.10 2.06; H39 -3.22 1.91 2.77; C40 -2.41 -0.07 2.11; H41 -1.91 -0.02 3.10; C42 -3.29 -1.38 2.12; H43 -2.86 -2.21 2.69; Ru(s) 0.48 -0.10 -0.88; Al(s) -1.84 -0.10 0.05; Al(s) 0.50 -2.33 0.01; Al(s) 0.49 2.11 0.13; Al(s) -3.68 1.94 0.16; Al(s) -3.66 -2.16 0.16"}, "notes_on_the_results": {"doubts": ["It has a ring that lies on the slab, and holds its Al by only one carbon, so it's well on the way to splitting."]}, "run_times": ["a search for a fragment's poses with the learned potential PET-MAD (169 atoms): 1,998 s on 16 vCPUs (Intel Xeon).", "relaxations with a learned potential, and not DFT (169 atoms): 50 s on one shared H100.", "rev-vdW-DF2 relaxation of a slab, 5 runs (126 to 169 atoms): 84 to 1,143 s each on 16 vCPUs (AMD EPYC, Intel Xeon).", "rev-vdW-DF2 single point on a slab, with a search for lower electronic states, 4 runs (126 to 169 atoms): 52 to 442 s each on 16 vCPUs (AMD EPYC).", "r²SCAN+rVV10 single point on a slab, with a search for lower electronic states, 2 runs (126 to 169 atoms): 211 to 325 s each on 16 vCPUs (AMD EPYC).", "optB88-vdW single point on a slab, with a search for lower electronic states, 2 runs (126 to 169 atoms): 91 to 312 s each on 16 vCPUs (AMD EPYC, Intel Xeon).", "RPBE single point on a slab, with a search for lower electronic states, 2 runs (126 to 169 atoms): 63 to 199 s each on 16 vCPUs (AMD EPYC, Intel Xeon).", "rev-vdW-DF2 force constants of an adsorbate by finite differences in the DFT code, 8 runs (169 atoms): 947 to 3,476 s each on 16 vCPUs (AMD EPYC, Intel Xeon)."]}